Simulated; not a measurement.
{"formula": "Fe2CoPt", "space_group": "P4/mmm", "property": "magnetic ground state among collinear orders", "method": {"name": "r²SCAN", "program": "dft", "known_error": "On metals of V to Ni other than oxides and halides in our tests, it told rightly whether a magnet has a net moment or is an antiferromagnet in 82 of 96, made strong magnets' net moments 14% too large on average, and gave moments to 13 of 22 that have no magnetic order. Its competing phases and elements may have used any of our builds. Put on one zero, their energies agreed within 0.13 meV per atom in nine of ten, but about one magnetic run in fifty ended in another state."}, "notes": ["The moments are spins alone, and a site's is that within a sphere whose radius is about 0.4 of its atom's shortest bond.", "The values with spin–orbit coupling rest on a further run, with no atom moved and the spins started along c. All the others leave it out.", "r²SCAN puts the magnetic metals Cr, Fe and Co too low in energy beside many of their compounds, so one that has been made can seem unstable, most of all where that element is among its competing phases.", "Plain r²SCAN's moments in the antiferromagnetic metals that we tested were about right where the measured ones are large, but 1 to 2 μB too high where those are about 2 μB or less. Plain r²SCAN also gives moments, small or large, to many metals that have no magnetic order."], "caution": "Some of these results are doubtful; see the notes after them.", "values": {"magnetic_order": "antiferromagnetic", "kind_of_order_is_decided_in_this_method": true, "net_moment_μB_per_formula_unit": 0.0, "site_moments_μB": {"Fe": [3.19, -3.19], "Co": [1.97, -1.97]}, "with_spin_orbit": {"sizes_of_spin_moments_μB": {"Fe": 3.18, "Co": 1.97}}, "without_it_on_the_same_k_points": {"sizes_of_spin_moments_μB": {"Fe": 3.18, "Co": 1.97}}, "list_of_orders": [{"order": "the ground state's order (spins opposed in none of the Co–Fe pairs at 2.46 Å, none of the Fe–Fe pairs at 2.77 Å and all at 3.65 Å)", "energy_meV_per_magnetic_atom": -2.7}, {"order": "parallel spins", "energy_meV_per_magnetic_atom": 0}, {"order": "spins opposed in half of the Co–Fe pairs at 2.46 Å, half of the Fe–Fe pairs at 2.77 Å and none at 3.65 Å (1.4 μB on Co)", "energy_meV_per_magnetic_atom": 229}]}, "structure": {"cell": {"a": 2.803, "c": 6.461}, "sites": [["Fe", "2g", 0, 0, 0.226], ["Co", "1c", 0.5, 0.5, 0], ["Pt", "1d", 0.5, 0.5, 0.5]], "relaxed_in": "r²SCAN", "starting_structure": "a calculated one from the Alexandria database"}, "ground_state": {"method": "r²SCAN", "program": "dft", "energy_above_hull_meV_per_atom": 62}, "notes_on_the_results": {"notes": ["By their coarse meshes of k-points, the list's energies can be several meV off.", "Spins are parallel out to 2.92 Å, and opposed in all of the Fe–Fe pairs at 3.54 Å and in none of the Co–Co pairs at 3.96 Å. The spins form (001) layers 1.5 to 3.5 Å apart, three up and three down.", "This is the lowest state found from 15 collinear starts. The list's distances and energies, per Fe or Co atom, are from rougher runs with fewer k-points, on the structure relaxed from parallel spins. With the two compared states relaxed and with the full k-points, this state lies 4.1 meV per Fe or Co atom below parallel spins. The list leaves out further states, from +248 up."]}}